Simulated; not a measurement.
{"formula": "Li3CeSb2", "space_group": "P-3m1", "property": "Bader charges", "method": {"name": "r²SCAN, with Bader's analysis of the density", "program": "our DFT code", "known_error": "In our tests on over 100 crystals, our DFT code's and VASP's mean charges of an element differed by 0.01 e in the median, and by about 0.3 e at most, in perchlorates, where our DFT code's match a calculation with all the electrons."}, "notes": ["A Bader charge is not an oxidation state: in a salt it's usually smaller, and in an alloy it also counts how the atoms share the space.", "Our own script averages the atoms' charges, and gives any maximum of the density on a bond between two like atoms of a non-metal or metalloid to those atoms.", "The values leave out spin–orbit coupling.", "The remaining notes are on the crystal's structure and ground state.", "r²SCAN leaves the 4f electron of trivalent Ce at the Fermi level, which can make an insulator a metal. A partly filled 4f shell has several states in r²SCAN, and a calculation can end in one that is up to 0.1 eV per atom above the lowest.", "In our tests on intermetallic compounds and pnictides of trivalent Ce, HSE06 narrowed the gap in over a third, and widened it in most others. So the gap in r²SCAN can be too wide as well as too narrow.", "r²SCAN can choose the wrong magnetic order, or give one to a crystal that really has none."], "structure": {"cell": {"a": 4.619, "c": 7.419}, "sites": [["Li", "1a", 0, 0, 0], ["Li", "2d", "1/3", "2/3", 0.1426], ["Ce", "1b", 0, 0, 0.5], ["Sb", "2d", "1/3", "2/3", 0.7562]], "relaxed_in": "r²SCAN", "starting_structure": "a calculated one from the Materials Project"}, "values": {"mean_charges_e": {"Li": 0.86, "Ce": 1.57, "Sb": -2.07}, "mean_basin_volumes_Å3": {"Li": 3.9, "Ce": 23.8, "Sb": 50.8}}, "ground_state": {"method": "r²SCAN", "program": "our DFT code", "energy_above_hull_meV_per_atom": 0, "magnetic_order": "antiferromagnetic"}, "run_times": {"this_property": ["Our DFT code, r²SCAN single point with Bader charges (12 atoms, 160 k-points, spin-polarised): 32 s on 16 vCPUs (AMD EPYC)."]}}